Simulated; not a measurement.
{"formula": "MgCu3Zn3", "space_group": "P6_3/m", "property": "optical response and colour of a metal", "method": {"name": "r²SCAN", "program": "dft", "known_error": "In our tests on 21 metals, its reflectance near 633 nm missed the measured one by 4 percentage points in the median, but by 19 to 28 in copper, TiN and AuAl₂, and in an earlier test by 38 in VN."}, "notes": ["The spectrum is that of independent particles, without local fields or spin–orbit coupling. The free electrons' damping isn't calculated, but taken as 0.1 eV. The transitions between bands are smeared by 0.1 eV, and their lifetimes, which would smooth peaks and dips, are left out.", "A reflectance is a flat surface's at normal incidence, and the colour is that of its mirror reflection in daylight. They and ε are means over polarisations. The film is free-standing and has that mean ε, and the sunlight is AM1.5G. The sphere is far smaller than the wavelength, and a value for a range is a mean over photon energy. The dip is the lowest clear local minimum from 390 to 750 nm, and its place is only rough.", "r²SCAN puts the filled d bands of Cu too high, so any transitions from them begin too low, in a true metal by some tenths of an eV.", "The lowest plasmon is taken as the first energy at which ε₁ rises through zero with an ε₂ under 2, or under 5 if that zero is sharp. The strongest peak of energy loss can lie far higher. Over 8 eV ε₁ often grazes zero, so the plasmon can be many eV wide, and another zero could have counted. Its energy hasn't been tested against measurement."], "values": {"unscreened_plasma_energy_of_free_electrons_eV": 7.24, "least_unscreened_plasma_energy_over_polarisations_eV": 6.69, "polarisation_of_plasmon_and_onset": "along c", "lowest_plasmon_eV": 12.24, "interband_onset_eV": null, "reflectance_percent": {"450 nm": 54, "550 nm": 52, "633 nm": 81, "650 nm": 82}, "permittivity_at_633_nm": {"ε1": -14, "ε2": 7.0}, "dip_in_reflectance": {"wavelength_nm": 520, "reflectance_percent": 43}, "interband_ε2": {"0.5 eV": 81, "0.75 eV": 62, "1 eV": 38, "1.25 eV": 18, "1.5 eV": 11, "2 eV": 6.1, "3 eV": 17, "5 eV": 4.1}, "plasmonic_quality_−ε1/ε2_at_633_nm": 2.1, "colour_CIELAB": {"L*": 81, "a*": 20, "b*": 5, "C*": 21}, "sunlight_absorbed_by_an_opaque_piece_percent": 23, "daylight_through_a_10_nm_film_percent": 43, "width_of_hyperbolic_range_eV": 0.0, "absorption_of_a_small_sphere_in_water_um2_per_um3": {"400 to 700 nm": 18, "700 to 1350 nm": 1.7}, "mean_interband_ε2_from_800_to_2500_nm": 38}, "structure": {"cell": {"a": 7.087, "c": 4.284}, "sites": [["Mg", "2c", "1/3", "2/3", 0.25], ["Cu", "6h", 0.4694, 0.0897, 0.25], ["Zn", "6h", 0.0236, 0.7887, 0.25]], "relaxed_in": "r²SCAN", "starting_structure": "a calculated one from the Alexandria database"}, "ground_state": {"method": "r²SCAN", "program": "dft", "energy_above_hull_meV_per_atom": 66, "magnetic_order": "none"}, "notes_on_the_results": {"notes": ["The free electrons' plasma energy is 7.24 eV (6.7 across c and 8.2 along c). The plasmon is given for light polarised along c, where the crystal conducts best. With the transitions between bands, the lowest plasmon lies at 12.24 eV, where that polarisation's ε₁ rises through zero and ε₂, with the free electrons' part, is 1.1.", "Up to 8 eV, the mean ε₂ of the transitions between bands has a local peak of 19 at 2.8 eV. For light polarised along c, the ε₂ of the transitions between bands is already over 1 at 0.3 eV, the lowest energy that is looked at, so no onset is given. A clear window, in which it stays under 1 just above the plasmon, is looked for only where the plasmon lies under 5 eV.", "At 633 nm, depending on the polarisation, it reflects 84% across c and 75% along c, a contrast of 8 points by the unrounded values.", "Between 0.5 and 5 eV, a small sphere of it in water absorbs with its most prominent peak at 2.24 eV, where its cross-section for each volume is 35 μm² per μm³ and ε is −4.5 + 6.1i. By 5 eV that cross-section has risen further, to 116. The sphere's plasmon needs ε₁ near −3.5 and a small ε₂.", "From 2.38 eV to 2.52 eV, ε₁ is negative for one polarisation and positive for another. But to count as hyperbolic it has to be larger in size than ε₂ in both, and no such range is 0.05 eV wide. Within that stretch it comes nearest at 2.44 eV, where ε is 0.62 + 12i across c and −0.82 + 13i along c."]}, "run_times": {"this_property": ["r²SCAN single point with independent-particle optics (14 atoms, 360 k-points, 165 bands, k·p interpolation between the k-points): 93 s on 4 vCPUs (AMD EPYC)."]}}